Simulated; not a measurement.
{"material": "amorphous SiO₂/largely crystalline HfO₂ with an oxide layer of 50% Ce and 50% Ti", "family": "dipole layers between amorphous silica and largely crystalline hafnia", "design": {"dopant": "Ti", "codopant": "Ce", "share": 50}, "added_cations_1e14_per_cm2": {"Ce": 3.63, "Ti": 3.63}, "method": "Learned potentials made this structure. NEP89 quenched the two films, and PET-MAD relaxed them, and then, with every mass set to 25 u, melted the middle of the stack at 5000 K, held it at 3200 K for 4.5 ps, cooled it to 1400 K in 9 ps and then to 100 K, and relaxed it. r²SCAN at 500 eV (PAW, Γ point, dipole correction) then relaxed it for up to 12 steps, towards 0.12 eV/Å. Atoms tagged 0 stayed where the potentials put them, and those tagged 2 moved as one body. The undoped stacks' and crystalline oxides' values were calculated beforehand in the DFT code, with the same PAW files. A threshold shift is the vacuum step of a blank, which is the same stack with a layer of HfO₂, less this stack's.", "check_against_measurements": "This method missed its check: for six elements, differences between mean shifts were 0.32 V off, where 0.25 was allowed and predicting no change gives 0.44. That supports a large change's direction, and not its size. The other quantities are unchecked. No measured shift was compared for Ce. Measured with Ti alone, in other stacks: about +0.25 V for 1 nm of its oxide (Maeng et al., Applied Physics Letters 96, 082905, 2010).", "limits": "There is no silicon channel, gate metal or fixed charge, and the layer was put at the interface by hand. The potentials have no explicit long-range electrostatics. PET-MAD's energies favour large dipoles more than r²SCAN's do, so it probably exaggerates differences between layers. The slab's free faces can set its gap. The melt's height is fixed by an assumed volume for each oxide, which the added thickness mostly repeats.", "note": "This is one small glass. Its step scatters from glass to glass by 0.6 to 1.2 V, depending on the layer, so only the mean of many is a prediction. A state's shares are as the DFT code divides it among the atoms, and another division would give other shares.", "zero_of_the_shifts": "The blank only adds HfO₂ to HfO₂, which should shift nothing, yet its vacuum step lies 0.26 ± 0.05 V from that of the stack with no layer, for an unknown cause. So the zero of these shifts is unsure by about that much, and those from the blank were mostly more negative than the measured ones.", "threshold_shift_of_all_cells_V": {"mean": -0.348, "standard_error": 0.055, "cells": 124, "mean_from_the_stack_with_no_layer": -0.085}, "r2SCAN": {"vacuum_step_hafnia_less_silica_eV": -1.0, "slab_gap_eV": 1.536, "highest_filled_state_shares": {"O": 0.93, "Si": 0.0, "Hf": 0.04, "Ce": 0.03, "Ti": 0.01}, "lowest_empty_state_shares": {"O": 0.04, "Si": 0.0, "Hf": 0.0, "Ce": 0.96, "Ti": 0.0}, "threshold_shift_V": 0.226, "largest_force_left_eV_per_angstrom": 0.208, "dopants": {"Ce": {"effective_coordination_number": 4.8, "oxygen_bond_angstrom": 2.237, "share_of_its_oxygens_on_Si": 0.28, "share_of_its_oxygens_on_Hf": 0.33}, "Ti": {"effective_coordination_number": 4.21, "oxygen_bond_angstrom": 1.867, "share_of_its_oxygens_on_Si": 0.24, "share_of_its_oxygens_on_Hf": 0.47}}, "Si_O_Si_bridges": 44, "oxygens_on_one_Si": 8, "O_O_bonds": 0}, "structure_from_the_learned_potentials": {"cell_angstrom": [10.5, 10.5, 29.0], "elements": "O O O O O O Si O O O O Si O Si O O O O O O Si Si O O O Si O O Si Si O O Si O O O Si Si O O O Si O Si O Si O O O O O Si Si Si O O Si Si O Si O Si O Si O O O Si O O O Si O O O Hf O O O Hf Hf Hf O O O Hf Hf O O O O O O O O O O O Hf O O Hf O Hf O Hf O O Hf Hf O O Hf O O Hf Hf Hf O O O O O Hf Hf Hf O O O O O O Hf O O O Hf Hf O O Hf Hf O O Ce O Ce Ti O O Ti O Ti O O O O Ce O O Ce O O O O O Ti O", "tags": "100011010110110101000100011010111101001101001011100110001101101100100010121122221211212212122221111112212112212121122112222121111212211211122212111111111111111111111111", "positions_angstrom": [[0.44, 4.702, 12.677], [0.661, 9.747, 8.104], [6.392, 0.08, 5.839], [7.056, 6.276, 7.729], [9.457, 0.513, 12.123], [6.902, 4.136, 9.729], [3.548, 4.322, 8.351], [5.26, 8.582, 12.814], [1.014, 5.761, 5.481], [2.559, 8.286, 9.37], [5.431, 10.212, 10.775], [2.032, 4.522, 5.78], [2.933, 6.989, 11.622], [6.491, 9.285, 9.873], [0.21, 8.219, 5.986], [8.664, 2.166, 9.406], [8.786, 9.761, 6.829], [3.302, 5.589, 9.406], [6.623, 9.384, 8.253], [3.448, 2.837, 8.998], [7.683, 5.137, 8.66], [7.943, 0.437, 11.633], [4.848, 4.446, 7.381], [6.923, 8.059, 5.904], [3.56, 4.6, 5.128], [10.346, 5.817, 9.382], [5.135, 6.11, 12.456], [0.083, 6.417, 7.892], [1.807, 9.734, 9.295], [8.781, 2.547, 7.853], [6.177, 7.78, 10.437], [3.118, 4.631, 13.106], [4.095, 1.455, 14.561], [5.314, 2.301, 15.165], [0.452, 0.403, 5.726], [0.731, 2.303, 11.509], [10.4, 6.648, 6.282], [6.131, 1.59, 6.406], [0.289, 4.314, 9.887], [7.915, 9.89, 10.397], [1.228, 3.154, 5.331], [0.031, 3.776, 11.43], [7.602, 1.926, 6.966], [0.953, 1.858, 6.292], [0.829, 6.713, 10.271], [5.069, 4.354, 5.775], [8.749, 5.938, 9.62], [7.074, 10.354, 12.893], [8.884, 3.722, 11.542], [2.431, 1.623, 6.901], [10.278, 2.245, 7.346], [0.565, 0.738, 11.91], [7.837, 3.036, 10.527], [3.51, 1.493, 8.094], [5.62, 2.829, 5.454], [5.017, 1.381, 7.56], [5.481, 10.132, 12.433], [6.064, 7.36, 12.042], [8.871, 6.285, 5.796], [3.555, 6.154, 12.859], [1.168, 10.28, 10.716], [7.275, 6.494, 6.137], [7.569, 7.09, 12.529], [2.447, 6.837, 10.112], [2.263, 4.556, 7.392], [8.531, 4.134, 7.721], [7.143, 1.846, 11.356], [10.399, 9.663, 6.658], [6.222, 5.468, 5.382], [3.064, 0.186, 8.903], [9.605, 4.344, 15.031], [7.186, 9.444, 6.718], [2.504, 6.689, 18.175], [4.127, 10.099, 23.86], [5.877, 4.373, 18.544], [9.357, 7.944, 19.69], [9.364, 2.452, 21.858], [7.624, 7.659, 23.814], [7.629, 10.101, 23.862], [5.875, 3.7, 23.442], [5.897, 2.742, 19.765], [7.626, 1.041, 22.337], [0.671, 10.216, 16.218], [9.336, 9.358, 18.137], [4.125, 2.406, 23.809], [0.604, 10.494, 18.36], [4.13, 6.286, 22.336], [9.377, 10.422, 22.048], [4.53, 0.669, 13.185], [4.124, 4.849, 23.868], [0.641, 9.072, 19.861], [2.37, 2.446, 21.857], [0.63, 4.846, 23.872], [9.372, 7.7, 21.857], [5.879, 10.423, 22.045], [2.326, 4.1, 18.141], [9.796, 8.063, 14.506], [4.484, 4.9, 16.391], [2.304, 2.701, 19.72], [9.39, 6.54, 18.232], [7.794, 3.812, 19.895], [5.879, 8.951, 23.434], [5.872, 2.449, 21.854], [4.032, 5.167, 18.399], [7.625, 4.851, 23.872], [9.457, 2.655, 19.702], [6.31, 6.863, 17.963], [0.62, 2.404, 23.812], [9.374, 3.701, 23.446], [5.894, 7.898, 19.761], [5.878, 5.17, 22.052], [7.645, 1.305, 20.167], [7.626, 6.289, 22.342], [4.037, 3.752, 19.942], [3.334, 0.368, 15.556], [2.38, 8.948, 23.435], [0.63, 6.283, 22.34], [7.587, 0.05, 18.455], [4.232, 6.536, 20.085], [2.386, 7.695, 21.85], [7.619, 2.408, 23.815], [4.134, 7.657, 23.808], [9.378, 5.174, 22.06], [2.402, 7.978, 19.746], [4.126, 1.037, 22.335], [0.683, 5.353, 18.375], [0.694, 6.55, 20.119], [7.604, 9.088, 19.917], [0.566, 1.266, 20.135], [0.635, 7.654, 23.806], [5.806, 1.362, 18.282], [2.378, 5.168, 22.05], [9.377, 8.952, 23.44], [4.099, 1.282, 20.226], [0.708, 2.516, 15.855], [0.628, 10.095, 23.865], [7.764, 5.188, 18.414], [4.074, 0.101, 18.599], [0.614, 3.86, 19.955], [2.375, 10.42, 22.046], [0.626, 1.036, 22.339], [2.376, 3.7, 23.442], [2.425, 9.282, 18.064], [5.879, 7.698, 21.85], [2.364, 7.795, 16.042], [2.881, 6.842, 14.207], [1.587, 4.417, 14.569], [5.906, 3.978, 15.691], [7.348, 7.503, 15.431], [4.088, 9.116, 20.035], [1.538, 1.005, 15.146], [9.613, 4.012, 17.976], [6.165, 8.21, 16.6], [1.074, 0.427, 13.43], [2.356, 1.285, 18.262], [6.685, 4.848, 14.355], [4.438, 8.138, 16.112], [8.444, 6.08, 14.171], [9.324, 1.392, 18.082], [5.732, 9.326, 18.239], [8.91, 9.732, 15.068], [8.767, 1.467, 15.305], [7.509, 3.886, 16.687], [1.138, 5.901, 16.24], [7.238, 9.879, 16.453], [2.763, 2.379, 14.331], [9.285, 2.943, 16.164], [7.603, 6.532, 20.182]]}, "structure_after_r2SCAN": {"cell_angstrom": [10.5, 10.5, 29.0], "elements": "O O O O O O Si O O O O Si O Si O O O O O O Si Si O O O Si O O Si Si O O Si O O O Si Si O O O Si O Si O Si O O O O O Si Si Si O O Si Si O Si O Si O Si O O O Si O O O Si O O O Hf O O O Hf Hf Hf O O O Hf Hf O O O O O O O O O O O Hf O O Hf O Hf O Hf O O Hf Hf O O Hf O O Hf Hf Hf O O O O O Hf Hf Hf O O O O O O Hf O O O Hf Hf O O Hf Hf O O Ce O Ce Ti O O Ti O Ti O O O O Ce O O Ce O O O O O Ti O", "tags": "100011010110110101000100011010111101001101001011100110001101101100100010121122221211212212122221111112212112212121122112222121111212211211122212111111111111111111111111", "positions_angstrom": [[0.53, 4.775, 12.43], [0.661, 9.747, 8.104], [6.392, 0.08, 5.839], [7.056, 6.276, 7.729], [9.577, 0.491, 12.042], [6.937, 4.103, 9.743], [3.548, 4.322, 8.351], [5.698, 8.086, 12.764], [1.014, 5.761, 5.481], [2.557, 8.26, 9.308], [5.544, 9.843, 10.78], [2.032, 4.522, 5.78], [3.115, 6.912, 11.529], [6.67, 9.096, 9.836], [0.21, 8.219, 5.986], [8.684, 2.135, 9.396], [8.786, 9.761, 6.829], [3.346, 5.598, 9.358], [6.623, 9.384, 8.253], [3.448, 2.837, 8.998], [7.683, 5.137, 8.66], [8.06, 0.339, 11.583], [4.848, 4.446, 7.381], [6.923, 8.059, 5.904], [3.56, 4.6, 5.128], [10.371, 5.785, 9.357], [5.329, 5.71, 11.975], [0.083, 6.417, 7.892], [1.828, 9.713, 9.251], [8.781, 2.547, 7.853], [6.52, 7.535, 10.295], [3.18, 4.17, 12.24], [4.54, 0.941, 14.538], [5.852, 1.766, 14.907], [0.452, 0.403, 5.726], [0.857, 2.294, 11.527], [10.4, 6.648, 6.282], [6.131, 1.59, 6.406], [0.303, 4.239, 9.745], [8.056, 9.815, 10.318], [1.228, 3.154, 5.331], [0.102, 3.729, 11.29], [7.602, 1.926, 6.966], [0.953, 1.858, 6.292], [0.882, 6.636, 10.266], [5.069, 4.354, 5.775], [8.781, 5.907, 9.608], [7.27, 10.095, 12.794], [8.96, 3.639, 11.508], [2.431, 1.623, 6.901], [10.278, 2.245, 7.346], [0.672, 0.698, 11.859], [7.846, 2.968, 10.529], [3.51, 1.493, 8.094], [5.62, 2.829, 5.454], [5.017, 1.381, 7.56], [5.73, 9.654, 12.401], [6.393, 6.918, 11.831], [8.871, 6.285, 5.796], [3.757, 5.672, 12.367], [1.207, 10.237, 10.665], [7.275, 6.494, 6.137], [7.861, 6.518, 12.319], [2.483, 6.827, 10.06], [2.263, 4.556, 7.392], [8.531, 4.134, 7.721], [7.211, 1.734, 11.353], [10.399, 9.663, 6.658], [6.222, 5.468, 5.382], [3.064, 0.186, 8.903], [10.065, 3.354, 14.235], [7.186, 9.444, 6.718], [2.792, 5.961, 17.578], [4.425, 9.322, 23.262], [6.203, 3.402, 17.593], [9.649, 7.17, 19.098], [9.662, 1.675, 21.26], [7.922, 6.882, 23.216], [7.928, 9.324, 23.265], [6.173, 2.923, 22.844], [6.195, 1.941, 19.127], [7.924, 0.264, 21.739], [1.065, 9.568, 15.749], [9.652, 8.554, 17.467], [4.423, 1.629, 23.212], [0.859, 9.762, 17.906], [4.428, 5.509, 21.738], [9.675, 9.645, 21.451], [4.682, 0.04, 13.19], [4.422, 4.072, 23.27], [0.897, 8.306, 19.337], [2.668, 1.669, 21.259], [0.928, 4.069, 23.274], [9.67, 6.923, 21.259], [6.177, 9.646, 21.447], [2.693, 3.401, 17.613], [10.307, 7.303, 14.399], [4.681, 4.382, 15.749], [2.659, 1.985, 19.156], [9.691, 5.766, 17.656], [8.007, 3.063, 19.296], [6.177, 8.174, 22.837], [6.17, 1.672, 21.256], [4.417, 4.465, 17.799], [7.923, 4.074, 23.274], [9.722, 1.897, 19.159], [6.389, 6.046, 17.45], [0.918, 1.627, 23.215], [9.672, 2.924, 22.849], [6.14, 7.175, 19.192], [6.176, 4.393, 21.454], [7.911, 0.541, 19.588], [7.925, 5.512, 21.744], [4.446, 3.044, 19.337], [3.892, -0.055, 15.675], [2.678, 8.171, 22.837], [0.928, 5.506, 21.742], [7.869, -0.721, 17.882], [4.505, 5.783, 19.511], [2.684, 6.918, 21.252], [7.917, 1.63, 23.217], [4.432, 6.88, 23.21], [9.676, 4.396, 21.462], [2.695, 7.23, 19.176], [4.424, 0.26, 21.737], [0.979, 4.55, 17.841], [0.993, 5.776, 19.531], [7.912, 8.319, 19.306], [0.851, 0.522, 19.604], [0.933, 6.877, 23.209], [6.135, 0.554, 17.666], [2.676, 4.391, 21.452], [9.676, 8.175, 22.842], [4.394, 0.541, 19.564], [1.024, 1.932, 15.706], [0.926, 9.318, 23.268], [8.028, 4.487, 17.855], [4.339, -0.621, 17.873], [0.918, 3.086, 19.374], [2.673, 9.643, 21.448], [0.924, 0.259, 21.742], [2.674, 2.922, 22.844], [2.648, 8.532, 17.516], [6.177, 6.921, 21.252], [2.519, 7.085, 15.591], [3.166, 5.982, 13.877], [1.915, 3.849, 14.006], [6.225, 3.536, 15.241], [7.629, 6.627, 15.09], [4.365, 8.374, 19.398], [1.938, 0.574, 15.05], [9.84, 3.234, 17.47], [6.372, 7.477, 16.039], [1.308, 0.298, 13.294], [2.555, 0.567, 17.728], [6.841, 4.198, 13.715], [4.615, 7.515, 15.577], [8.755, 5.243, 13.803], [9.616, 0.565, 17.621], [6.024, 8.562, 17.662], [9.393, 8.994, 14.807], [9.075, 0.781, 14.971], [8.053, 3.745, 15.865], [1.341, 5.102, 15.724], [7.497, 9.096, 15.874], [3.237, 1.9, 14.289], [9.596, 2.315, 15.628], [7.892, 5.782, 19.575]]}, "run_times": ["melt and quench of 2 cells with the learned potential PET-MAD, 64 runs (168 atoms): 2,435 to 5,540 s each on 4 vCPUs (AMD EPYC, Intel Xeon).", "r²SCAN relaxation, 128 runs (168 atoms): 388 to 6,854 s each on 16 vCPUs (AMD EPYC, Intel Xeon).", "HSE06 single point, 3 runs (168 atoms): 588 to 840 s each on 16 vCPUs (AMD EPYC)."]}